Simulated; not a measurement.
{"property": "XPS core-level shifts at a defect", "host": "rutile GeO₂", "formula": "GeO2", "space_group": "P4_2/mnm", "defect": "F on a site of O next to a vacancy of O", "symbol": "F_O–v_O(+1)", "charge": 1, "series": ["Core-level shifts of F in rutile GeO₂", "Core-level shifts of the host's atoms around a guest on a site of O next to a vacancy of O in rutile GeO₂"], "method": "Every value is calculated by DFT, and not measured, in the plane-wave PAW program VASP 6.6.1. The cell has 144 sites, on a lattice from r²SCAN in our DFT code, with one mean-value k-point, a cutoff of 410 eV, a finer grid for the density than usual and the PAW files F, Ge_d_GW and O. The start is the lowest state of this charge in an earlier search of many sites, shapes and spins, in r²SCAN and HSE06. Its relaxation is in the meta-GGA r²SCAN, as a closed shell. That state's bonds, charges and core levels are used to choose at most three atoms, within 5.5 Å of the defect. On that structure, r²SCAN, the screened hybrid HSE06 and the GGA PBEsol give each one's binding energy as the difference of two total energies (ΔSCF), without and with a whole core hole. Its electron leaves the cell, the valence electrons relax, and the atoms and the other core electrons are held. The hole has no spin, and there is no spin–orbit coupling. Such an energy holds a constant of the PAW file, so only its shift is given, from a reference in the same supercell. Our own code aligns each cell with the perfect one by its far atoms' core levels, and takes out the potential of a charged defect's images, as Kumagai and Oba's point charges (Phys. Rev. B 89, 195205) in the crystal's calculated static permittivity. Bader charges are from critic2, with the smooth valence density summed in the whole density's basins, so they can differ from all-electron ones. The warm-ups start from neutral atoms' density, which in a charged cell draws a harmless warning from VASP's mixer (BRMIX).", "definitions": "A positive shift is to a higher binding energy. It's that between two peaks of one sample, with one Fermi level, in the limit of few defects. A defect that moves the Fermi level also moves all the peaks together, which isn't counted. A charged defect's own potential is counted, with no screening by free carriers or by a nearby defect of the other sign. The initial-state part is from the Kohn–Sham core level in the ground state, and the screening part is the rest, which is negative where the electrons screen the hole better than at the reference. The final state is the one that an SCF with a closed shell reached, and there are no satellites, widths or intensities. Few atoms lie beside a dilute defect, so a shift doesn't show that its peak could be seen. A small v is a vacancy.", "lab_check": "This method missed its lab check, whose mark was a mean miss of 25%. On 36 shifts of a host's atom with one or two known bonds changed, r²SCAN's mean miss was 0.63 eV, or 56% of the measured shifts' mean size (59% in HSE06 and 52% in PBEsol). Of the 34 that were measured at 0.3 eV or more, it gave 33 the right sign and 1 almost no shift, but it gave the smaller shift of Si–H in silicon the wrong sign. All are lines of O, C, Si, Ge or As, so no metal's line was checked, and none was measured at a lone defect in a bulk crystal. They are of the same bond at a surface, at an interface or in a film, where its strain, screening and charge differ. Our shift was too large in 13 of the 14 where our defect was charged (mostly O–H), and too small in 15 of the 22 where it was neutral. On 6 shifts between two forms of a guest, mostly in heavily doped or implanted samples, r²SCAN's mean miss was 2.55 eV (89%), with every sign right. Most of that miss is from two shifts in SiO₂ between forms of opposite charge, which it made about 2.5 times too large.", "known_error": "In our tests in r²SCAN, a cell about twice as large moved 35 shifts at 16 charged defects by a mean 0.02 eV (1.5% of their mean size) and at most 0.08, and 12 shifts at 6 neutral ones by a mean 0.04 eV (6%) and at most 0.15, at a deep defect in silicon. A cutoff of 600 eV with harder PAW files for the light elements moved 20 shifts by a mean 0.01 eV (0.7%). Like atoms' core levels in the perfect cells differ by up to 0.04 eV, and mostly by under 0.01, so a shift of under 0.1 eV means little. Searching 61 defects again, with three times the random moves, found a lower state at 7 of their 183 stable charges (4%).", "lines": [{"line": "F 1s", "atom": "F1", "which": "the defect's own F", "neighbours_in_r²SCAN": "3 Ge at 1.87 to 2.09 Å", "Bader_charge_in_r²SCAN_e": -0.78, "against": "the line of F_O(+1) in the same crystal", "shift_eV": {"r²SCAN": -0.54, "HSE06": -0.56, "PBEsol": -0.49}, "agreement_between_methods": "The three methods agree on the sign. They span 0.07 eV, or 13% of their mean size.", "parts_in_r²SCAN_eV": {"initial_state": -0.4, "screening": -0.14}, "alignment_and_images_included_in_r²SCAN_eV": -0.04, "reference_sites_in_r²SCAN": [{"neighbours": "3 Ge at 2.01 to 2.07 Å and 1 O at 2.40 Å", "Bader_charge_e": -0.77}]}, {"line": "Ge 2p", "atom": "Ge2", "which": "the Ge whose bonds the defect changes most, or one of several such, which is on or near a site of its own, 1.7 Å from the nearest part of the defect", "neighbours_in_r²SCAN": "4 O at 1.85 to 1.93 Å and 1 F at 2.09 Å", "Bader_charge_in_r²SCAN_e": 1.98, "against": "the line of Ge in the perfect crystal", "shift_eV": {"r²SCAN": -0.13, "HSE06": -0.12, "PBEsol": -0.08}, "agreement_between_methods": "The three methods don't settle the sign, as at least one is within 0.1 eV of zero. They span 0.05 eV, or 45% of their mean size.", "parts_in_r²SCAN_eV": {"initial_state": 0.49, "screening": -0.62}, "alignment_and_images_included_in_r²SCAN_eV": 0.22, "reference_sites_in_r²SCAN": [{"neighbours": "6 O at 1.88 to 1.91 Å", "Bader_charge_e": 2.58}]}, {"line": "O 1s", "atom": "O18", "which": "of the O at and around the defect, the one with the largest initial-state shift, which is on or near a site of its own, 3.9 Å from the nearest part of the defect", "neighbours_in_r²SCAN": "3 Ge at 1.78 to 1.88 Å", "Bader_charge_in_r²SCAN_e": -1.31, "against": "the line of O in the perfect crystal", "shift_eV": {"r²SCAN": 0.78, "HSE06": 0.8, "PBEsol": 0.76}, "agreement_between_methods": "The three methods agree on the sign. They span 0.04 eV, or 5% of their mean size.", "parts_in_r²SCAN_eV": {"initial_state": 0.63, "screening": 0.15}, "alignment_and_images_included_in_r²SCAN_eV": 0.18, "reference_sites_in_r²SCAN": [{"neighbours": "3 Ge at 1.88 to 1.91 Å", "Bader_charge_e": -1.29}]}], "structure_in_r²SCAN": {"shape": "One F lies on a 3-fold site of O, with 3 Ge at 1.87 to 2.09 Å. A 3-fold site of O is empty, 2.62 Å from the F.", "largest_force_eV_per_Å": 0.03, "triplet_above_the_closed_shell_at_this_structure_and_k_point_eV": 2.41, "nearest_and_most_shifted_atoms": {"columns": "atom, x, y and z (Å from the defect's middle), Bader charge (e), and initial-state shift (eV; F 1s, Ge 2p and O 1s) from its own site in the perfect crystal, or for one of the defect's own atoms from its reference", "rows": ["F1 0.927 -0.927 0.000 -0.78 -0.40", "Ge2 -0.177 0.177 -1.391 +1.98 +0.49", "Ge3 -0.176 0.176 1.390 +1.98 +0.49", "Ge4 2.252 -2.252 0.000 +2.61 +0.34", "Ge5 -2.411 2.412 0.000 +2.48 +0.63", "O6 1.300 -3.011 1.425 -1.29 +0.26", "O7 3.011 -1.300 1.425 -1.29 +0.26", "O8 1.300 -3.011 -1.426 -1.29 +0.26", "O9 3.011 -1.300 -1.426 -1.29 +0.26", "O10 -3.082 1.391 1.397 -1.28 +0.61", "O11 -1.390 3.082 1.397 -1.28 +0.61", "O12 -3.082 1.391 -1.398 -1.28 +0.61", "O13 -1.391 3.082 -1.398 -1.28 +0.61", "O14 -1.425 -1.268 1.405 -1.27 +0.41", "O15 1.268 1.425 1.405 -1.27 +0.41", "O16 -1.425 -1.268 -1.406 -1.27 +0.41", "O17 3.520 -3.520 0.000 -1.30 +0.56", "O18 -3.667 3.667 0.000 -1.31 +0.63"]}, "references": {"F_O(+1)": "One F lies on a 3-fold site of O, with 3 Ge at 2.01 to 2.07 Å and 1 O at 2.40 Å."}, "primitive_cell_Å": ["0.0000 0.0000 2.8701", "4.4116 0.0000 0.0000", "0.0000 4.4116 0.0000"], "supercell_matrix": [[3, 0, 2], [-3, 2, 0], [-3, 0, 2]], "nearest_image_Å": 12.3}, "run_times": ["r²SCAN relaxation in VASP, with core levels and a triplet's single point, 2 runs (143 to 144 atoms): 639 to 1,194 s each on 16 vCPUs (AMD EPYC).", "r²SCAN relaxation of the perfect cell in VASP, with core levels (144 atoms): 446 s on 16 vCPUs (AMD EPYC).", "r²SCAN single point in VASP, and its Bader charges in critic2, 3 runs (143 to 144 atoms): 411 to 663 s each on 16 vCPUs (AMD EPYC, Intel Xeon).", "r²SCAN single points without a core hole and with each, in VASP, from a semilocal warm-up, 4 runs (143 to 144 atoms): 334 to 2,012 s each on 16 vCPUs (AMD EPYC, Intel Xeon).", "HSE06 single point without a core hole, in VASP, from a semilocal warm-up, 3 runs (143 to 144 atoms): 1,166 to 1,718 s each on 16 vCPUs (AMD EPYC, Intel Xeon).", "HSE06 single point with a core hole, in VASP, from a semilocal warm-up, 6 runs (143 to 144 atoms): 765 to 1,507 s each on 16 vCPUs (AMD EPYC, Intel Xeon).", "PBEsol single points without a core hole and with each, in VASP, from a semilocal warm-up, 4 runs (143 to 144 atoms): 226 to 549 s each on 16 vCPUs (AMD EPYC, Intel Xeon).", "PBEsol single point without a core hole, in VASP, from a semilocal warm-up (144 atoms): 263 s on 16 vCPUs (AMD EPYC)."]}